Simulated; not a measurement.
{"formula": "ZnInGaO4", "crystal": "ordered InGaZnO4", "space_group": "R3m", "property": "how much a point defect lowers the lattice thermal conductivity", "of": {"defect": "Zr on Ga's site", "site": "3a (0, 0, 0.4313)", "charge": 1, "unpaired_electrons": 0, "guest's_distance_from_that_site_in_r²SCAN_Å": 0.02, "masses_amu": {"Zr": 91.2, "Ga": 69.7}, "1e20_per_cm3_as_percent_of_the_atoms": 0.12}, "series": ["Defects on Ga's site in ordered InGaZnO4, at a charge of +1, as scatterers of heat", "Zr on Ga's site in ordered InGaZnO4, at each charge, as a scatterer of heat", "Zr on Ga's site in different crystals, at a charge of +1, as a scatterer of heat"], "method": {"programs": "VASP 6.6.1 for the forces, phono3py 4.13 for three-phonon scattering and the Boltzmann equation, FourPhonon 1.3 for four-phonon scattering, and our own scripts for the sum over the three lowest branches, isotope scattering (by Tamura's formula), relaxations, force constants and T-matrix", "steps": ["The defect's spin and starting structure were taken from a separate search of ours in VASP, among several structures. By that search's energies in r²SCAN, set against HSE06's band edges, this is its stable charge for Fermi levels from 0 to 3 eV above the valence-band top, in a gap of 3.03 eV.", "It was relaxed in r²SCAN in supercells of 63 and 175 sites, and from r²SCAN's structure in HSE06 and in PBEsol in 63, each at that method's own lattice constants, in a uniform background charge. Its distances and stretching constants are given for the large supercell in r²SCAN, and for the small one in the other two.", "In each of those, force constants were calculated for the guest and its first neighbours, and for any far-moved or spin-bearing atoms and their neighbours, by moves of ±0.02 Å, with symmetry used for equivalent atoms. In r²SCAN's small supercell that was done for the nearest 15 atoms, out to about the second neighbours, and every method takes the outer ones' part from there. HSE06 and PBEsol take the change from the small supercell to the large one from r²SCAN. Further out, to about 9 Å, the change in the force constants comes from the defect's strain and the pure crystal's third-order constants.", "Each phonon's rate of scattering is the T-matrix's, which holds to all orders for one defect in an endless crystal (after Mingo and others, 2010). It's averaged over the defect's orientations, multiplied by the concentration, and added to the phonon's other rates. A rate that is given for a frequency is a weighted mean over the phonons within about 12% of it, each scaled to it as the fourth power (or within about 20% and as the square, for the pure crystal's). So near a sharp resonance it can be far from the rate at that very frequency. Mass and bonds interfere, so their separate parts don't add up to the whole. A resonance here is a frequency at which one scattering channel's phase shift rises through an odd multiple of π/2, where that channel scatters as strongly as it can. It may be sharp or very broad, and is counted only if the shift goes on by at least 0.1π before it falls back. The shifts are found with the crystal's spectrum smoothed over about 0.2% of its highest frequency, so a resonance that needs a sharper feature of that spectrum, such as a flat band's edge, isn't counted. In 200 tests on coarser grids of frequencies and wavevectors, 96% gave the same result within 3%. In the others the lowest resonance moved by up to 60%, or was found on only one grid.", "The pure crystal was relaxed in each method, at 0 K and with no thermal expansion. HSE06's was relaxed in r²SCAN with the hybrid's change in the forces and stress added, as found in a supercell of 63 atoms.", "Its harmonic force constants come from moving each atom by ±0.02 Å, in r²SCAN in a supercell of 224 atoms. HSE06's and PBEsol's are those, plus the method's own difference from r²SCAN in 63 atoms. Each supercell has one k-point, away from Γ, and a cutoff of 420 eV. The dipoles' long-range part has VASP's Born charges in PBEsol, and the electronic permittivity in r²SCAN from our DFT code. It's multiplied by 1.07 in HSE06 and 0.89 in PBEsol, as fitted to their distant force constants.", "Its third- and fourth-order constants were fitted to the forces in small, randomly shaken supercells, in r²SCAN and in PBEsol. HSE06 has no fit of its own. It takes r²SCAN's, with the third order multiplied by 0.97, the ratio of the two methods' cubic forces in one shaken supercell.", "The conductivity is the lattice's alone, with three-phonon, four-phonon and natural isotope scattering, and is a mean over directions unless one is named. Relaxation times were summed over a mesh of 4,761 wavevectors, except in the three lowest branches, which our own script summed over 6,000 distinct ones that crowd towards Γ. There the three- and four-phonon rates are interpolated, with the three-phonon ones near Γ calculated on meshes two and four times as fine. For longer waves than were calculated, both are taken to fall as the square of the frequency. What the full solution of the Boltzmann equation adds to the relaxation times' result was taken from a mesh of 729 wavevectors, and the tunnelling between branches was added."], "known_error": "This method missed our pass mark against measurements at 300 K. For 11 impurities that give few free carriers, r²SCAN's added thermal resistivity is typically off by a factor of 1.6, either way, where the mark was 1.5. The worst three are off by 2.5 to 3, and the conductivity itself typically by 22%. Of 21 pairs of their samples that differ clearly, 15 are in the right order. A twelfth impurity gave no result. No oxide is in that check. It's much worse for dopants that give free carriers. For five in Si, 3C-SiC and GaN, the measured added resistivity is typically four times r²SCAN's, and can be far more, probably because the carriers' own scattering is left out. So these values aren't those of a crystal with that many free carriers. The change in the force constants is cut off beyond the nearest atoms, in every method alike. Against r²SCAN's own forces for a frozen sound wave, on ten dopants, that put the bonds' part of the scattering off by about 10% in the middle of the acoustic band, and by a typical factor of 1.5 (2.7 at worst) at the lowest frequencies tested, either way. Against published calculations of 12 defects, r²SCAN's added resistivity is within 40% for nine. For three shallow dopants it's about two to four times smaller than theirs, which we haven't explained."}, "results": {"r²SCAN": {"mean_conductivity_at_300_K_without_free_carriers_W_per_m_K": {"pure": 24.6, "1e17 per cm³": 24.6, "1e18 per cm³": 24.6, "1e19 per cm³": 24.5, "1e20 per cm³": 23.3, "1e21 per cm³": 18.1}, "defects_per_cm3_that_lower_it_by": {"a tenth": 2.2e+20, "half": "over 1e21"}, "with_1e20_defects_per_cm3": {"fall_at_300_K_percent": 5.2, "added_thermal_resistivity_at_300_K_m_K_per_kW": 2.2, "conductivity_at_300_K_with_part_of_the_scattering_W_per_m_K": {"the change of mass alone": 24.4, "the change of the bonds alone": 23.6}, "other_conductivities_W_per_m_K": {"across c, at 300 K": {"pure": 27.8, "with_defects": 26.2}, "along c, at 300 K": {"pure": 18.2, "with_defects": 17.6}, "at 200 K": {"pure": 43.5, "with_defects": 39.9}, "at 400 K": {"pure": 17.2, "with_defects": 16.6}, "at 600 K": {"pure": 10.6, "with_defects": 10.4}, "with boundaries that limit free paths to 20 nm, at 300 K": {"pure": 5.76, "with_defects": 5.44}, "with boundaries that limit free paths to 100 nm, at 300 K": {"pure": 10.4, "with_defects": 9.65}, "with boundaries that limit free paths to 1000 nm, at 300 K": {"pure": 17.0, "with_defects": 15.8}}, "below_which_half_of_the_heat_is_carried_by_relaxation_times_at_300_K": {"frequency_THz": {"pure": 1.7}, "free_path_nm": {"pure": 180}}, "mean_scattering_rates_of_phonons_at_300_K_per_ns": {"0.5 THz": {"by_the_defects": 0.0053, "by_their_mass_alone": 0.00056, "by_their_bonds_alone": 0.0046, "in_the_pure_crystal": 1.8}, "1 THz": {"by_the_defects": 0.092, "by_their_mass_alone": 0.0094, "by_their_bonds_alone": 0.074, "in_the_pure_crystal": 8.0}, "1.5 THz": {"by_the_defects": 0.57, "by_their_mass_alone": 0.056, "by_their_bonds_alone": 0.4, "in_the_pure_crystal": 21}, "2 THz": {"by_the_defects": 2.2, "by_their_mass_alone": 0.16, "by_their_bonds_alone": 1.5, "in_the_pure_crystal": 37}, "3 THz": {"by_the_defects": 41, "by_their_mass_alone": 0.32, "by_their_bonds_alone": 39, "in_the_pure_crystal": 130}, "4 THz": {"by_the_defects": 32, "by_their_mass_alone": 3.0, "by_their_bonds_alone": 26, "in_the_pure_crystal": 170}}}, "lowest_resonance": {"frequency_THz": 3.0}, "the_guest's_neighbours": [{"to": "3 O", "distance_Å": 2.0, "stretching_constant_eV_per_Å2": 13.9}, {"to": "2 O", "distance_Å": 2.07, "stretching_constant_eV_per_Å2": 7.5}], "Ga's_neighbours_in_the_pure_crystal": [{"to": "3 O", "distance_Å": 1.92, "stretching_constant_eV_per_Å2": 7.7}, {"to": "1 O", "distance_Å": 1.95, "stretching_constant_eV_per_Å2": 5.6}, {"to": "1 O", "distance_Å": 1.97, "stretching_constant_eV_per_Å2": 5.3}], "principal_stiffnesses_against_moving_that_atom_alone_eV_per_Å2": {"Zr": [23.6, 31.1, 31.1], "Ga in the pure crystal": [17.6, 20.7, 20.7]}}, "HSE06": {"mean_conductivity_at_300_K_without_free_carriers_W_per_m_K": {"pure": 25.5, "1e17 per cm³": 25.5, "1e18 per cm³": 25.5, "1e19 per cm³": 25.3, "1e20 per cm³": 24.3, "1e21 per cm³": 19.0}, "defects_per_cm3_that_lower_it_by": {"a tenth": 2.5e+20, "half": "over 1e21"}, "with_1e20_defects_per_cm3": {"fall_at_300_K_percent": 4.8, "added_thermal_resistivity_at_300_K_m_K_per_kW": 2.0, "conductivity_at_300_K_with_part_of_the_scattering_W_per_m_K": {"the change of mass alone": 25.3, "the change of the bonds alone": 24.5}, "other_conductivities_W_per_m_K": {"across c, at 300 K": {"pure": 28.7, "with_defects": 27.2}, "along c, at 300 K": {"pure": 19.1, "with_defects": 18.5}, "at 200 K": {"pure": 44.8, "with_defects": 41.4}, "at 400 K": {"pure": 17.8, "with_defects": 17.1}, "at 600 K": {"pure": 11.0, "with_defects": 10.8}, "with boundaries that limit free paths to 20 nm, at 300 K": {"pure": 5.88, "with_defects": 5.57}, "with boundaries that limit free paths to 100 nm, at 300 K": {"pure": 10.7, "with_defects": 9.97}, "with boundaries that limit free paths to 1000 nm, at 300 K": {"pure": 17.4, "with_defects": 16.3}}, "below_which_half_of_the_heat_is_carried_by_relaxation_times_at_300_K": {"frequency_THz": {"pure": 1.7}, "free_path_nm": {"pure": 180}}, "mean_scattering_rates_of_phonons_at_300_K_per_ns": {"0.5 THz": {"by_the_defects": 0.0049, "by_their_mass_alone": 0.00053, "by_their_bonds_alone": 0.0043, "in_the_pure_crystal": 1.7}, "1 THz": {"by_the_defects": 0.081, "by_their_mass_alone": 0.0087, "by_their_bonds_alone": 0.066, "in_the_pure_crystal": 8.2}, "1.5 THz": {"by_the_defects": 0.48, "by_their_mass_alone": 0.052, "by_their_bonds_alone": 0.34, "in_the_pure_crystal": 20}, "2 THz": {"by_the_defects": 1.7, "by_their_mass_alone": 0.14, "by_their_bonds_alone": 1.2, "in_the_pure_crystal": 35}, "3 THz": {"by_the_defects": 36, "by_their_mass_alone": 0.25, "by_their_bonds_alone": 34, "in_the_pure_crystal": 120}, "4 THz": {"by_the_defects": 28, "by_their_mass_alone": 3.2, "by_their_bonds_alone": 23, "in_the_pure_crystal": 170}}}, "lowest_resonance": {"frequency_THz": 3.1}, "the_guest's_neighbours": [{"to": "3 O", "distance_Å": 1.98, "stretching_constant_eV_per_Å2": 14.3}, {"to": "2 O", "distance_Å": 2.06, "stretching_constant_eV_per_Å2": 7.6}], "Ga's_neighbours_in_the_pure_crystal": [{"to": "3 O", "distance_Å": 1.91, "stretching_constant_eV_per_Å2": 7.0}, {"to": "2 O", "distance_Å": 1.96, "stretching_constant_eV_per_Å2": 4.8}], "principal_stiffnesses_against_moving_that_atom_alone_eV_per_Å2": {"Zr": [24.3, 31.8, 31.9], "Ga in the pure crystal": [17.0, 20.2, 20.2]}}, "PBEsol": {"mean_conductivity_at_300_K_without_free_carriers_W_per_m_K": {"pure": 23.3, "1e17 per cm³": 23.3, "1e18 per cm³": 23.3, "1e19 per cm³": 23.2, "1e20 per cm³": 22.2, "1e21 per cm³": 17.3}, "defects_per_cm3_that_lower_it_by": {"a tenth": 2.4e+20, "half": "over 1e21"}, "with_1e20_defects_per_cm3": {"fall_at_300_K_percent": 4.9, "added_thermal_resistivity_at_300_K_m_K_per_kW": 2.2, "conductivity_at_300_K_with_part_of_the_scattering_W_per_m_K": {"the change of mass alone": 23.1, "the change of the bonds alone": 22.4}, "other_conductivities_W_per_m_K": {"across c, at 300 K": {"pure": 26.2, "with_defects": 24.8}, "along c, at 300 K": {"pure": 17.5, "with_defects": 17.0}, "at 200 K": {"pure": 41.0, "with_defects": 37.8}, "at 400 K": {"pure": 16.3, "with_defects": 15.7}, "at 600 K": {"pure": 10.2, "with_defects": 9.96}, "with boundaries that limit free paths to 20 nm, at 300 K": {"pure": 5.48, "with_defects": 5.17}, "with boundaries that limit free paths to 100 nm, at 300 K": {"pure": 9.81, "with_defects": 9.15}, "with boundaries that limit free paths to 1000 nm, at 300 K": {"pure": 16.0, "with_defects": 15.0}}, "below_which_half_of_the_heat_is_carried_by_relaxation_times_at_300_K": {"frequency_THz": {"pure": 1.6}, "free_path_nm": {"pure": 190}}, "mean_scattering_rates_of_phonons_at_300_K_per_ns": {"0.5 THz": {"by_the_defects": 0.006, "by_their_mass_alone": 0.00062, "by_their_bonds_alone": 0.0052, "in_the_pure_crystal": 1.9}, "1 THz": {"by_the_defects": 0.1, "by_their_mass_alone": 0.01, "by_their_bonds_alone": 0.08, "in_the_pure_crystal": 8.4}, "1.5 THz": {"by_the_defects": 0.6, "by_their_mass_alone": 0.061, "by_their_bonds_alone": 0.42, "in_the_pure_crystal": 22}, "2 THz": {"by_the_defects": 2.4, "by_their_mass_alone": 0.17, "by_their_bonds_alone": 1.7, "in_the_pure_crystal": 40}, "3 THz": {"by_the_defects": 34, "by_their_mass_alone": 0.44, "by_their_bonds_alone": 32, "in_the_pure_crystal": 120}, "4 THz": {"by_the_defects": 40, "by_their_mass_alone": 4.8, "by_their_bonds_alone": 35, "in_the_pure_crystal": 190}}}, "lowest_resonance": {"frequency_THz": 2.9}, "the_guest's_neighbours": [{"to": "3 O", "distance_Å": 1.99, "stretching_constant_eV_per_Å2": 14.2}, {"to": "1 O", "distance_Å": 2.07, "stretching_constant_eV_per_Å2": 7.0}, {"to": "1 O", "distance_Å": 2.07, "stretching_constant_eV_per_Å2": 7.5}], "Ga's_neighbours_in_the_pure_crystal": [{"to": "3 O", "distance_Å": 1.91, "stretching_constant_eV_per_Å2": 6.9}, {"to": "1 O", "distance_Å": 1.96, "stretching_constant_eV_per_Å2": 5.1}, {"to": "1 O", "distance_Å": 1.97, "stretching_constant_eV_per_Å2": 4.8}], "principal_stiffnesses_against_moving_that_atom_alone_eV_per_Å2": {"Zr": [22.3, 30.2, 30.2], "Ga in the pure crystal": [16.3, 19.0, 19.0]}}}, "agreement": "At 300 K, 1e20 of these defects per cm³ lower the mean conductivity by 5.2% in r²SCAN, 4.8% in HSE06 and 4.9% in PBEsol. So the methods agree closely on the added resistivity, whose largest value is 1.14 times the smallest. Beside that of the Ga that it replaces, the guest's mean stiffness is 46% higher in r²SCAN, 54% higher in HSE06 and 52% higher in PBEsol. In every method the change of the bonds alone scatters more than that of mass. The lowest resonance is at 3.0 THz in r²SCAN, 3.1 THz in HSE06 and 2.9 THz in PBEsol.", "structure": {"host": {"cell_in_Å": {"r²SCAN": {"a": 3.317, "c": 25.809}, "HSE06": {"a": 3.313, "c": 25.837}, "PBEsol": {"a": 3.317, "c": 25.791}}, "sites_in_r²SCAN": [["Zn", "3a", 0.0, 0.0, -0.0004], ["In", "3a", 0.0, 0.0, 0.2153], ["Ga", "3a", 0.0, 0.0, 0.4313], ["O", "3a", 0.0, 0.0, 0.0973], ["O", "3a", 0.0, 0.0, 0.3548], ["O", "3a", 0.0, 0.0, 0.507], ["O", "3a", 0.0, 0.0, 0.9232]], "starting_structure": "a calculated one from the Materials Project"}, "the_guest's_place_in_r²SCAN_as_fractions_of_the_cell": [0.0, 0.0, 0.43], "nearby_atoms_in_r²SCAN_in_Å_from_the_guest_with_x_along_a_and_y_in_the_plane_of_a_and_b": [["Zr", 0.0, 0.0, 0.0], ["O", -1.73, 1.0, 0.01], ["O", 0.0, -2.0, 0.01], ["O", 1.73, 1.0, 0.01], ["O", 0.0, 0.0, 2.07], ["O", 0.0, 0.0, -2.08], ["Zn", 0.0, -1.98, -2.58], ["Zn", -1.71, 0.99, -2.58], ["Zn", 1.71, 0.99, -2.58], ["Ga", 1.7, -2.93, 0.03], ["Ga", 1.69, 2.93, 0.03], ["Ga", -1.69, 2.93, 0.03], ["Ga", 3.38, -0.01, 0.03], ["Ga", -3.38, -0.01, 0.03], ["Ga", -1.7, -2.93, 0.03]]}, "notes": {"on all the methods": ["These values are for this defect alone, spread at random, with no clusters or precipitates. The higher concentrations may be far more than the crystal can dissolve.", "A charged defect comes with free carriers or with other defects that balance its charge, and their own scattering is left out, as is any heat that carriers conduct. For a shallow dopant, the free carriers can scatter more than the dopant does.", "The charge's pull on the ions is included only within the supercell. In 16 tests in r²SCAN, carrying it on to 11 Å by Coulomb's law typically raised the added resistivity by about 10% (from −4 to +21%), so it's probably a little low here, unless other charges screen that pull. The rates at the lowest frequencies typically rose by half, and at most nearly threefold, while some others fell. In 56 more tests it moved the lowest resonance by over 10% in about a tenth, and at most by a factor of two.", "In r²SCAN the defect has less symmetry in the small supercell than in the large one. So where HSE06 and PBEsol split neighbours or stiffnesses that are alike in r²SCAN, that's probably their small supercell's doing.", "Spin–orbit coupling is left out.", "In r²SCAN, the added resistivity at 1e20 per cm³ changes by 0.16% without the finest mesh of wavevectors, by relaxation times, and by 0.86% if the second neighbours' own force constants come from the strain alone.", "The real material's atoms are disordered, which scatters phonons strongly. This ordered model conducts much better, so a defect lowers its conductivity by a larger share.", "The pure crystal's own force constants and scattering rates were calculated once beforehand, in 1,491 core-hours, which the runs below leave out.", "VASP prints its BRMIX warning once in a charged cell's first, rough run, since that starts from neutral atoms' density. That one is harmless."]}, "run_times": ["r²SCAN relaxation in VASP (63 atoms): 939 s on 16 vCPUs (AMD EPYC).", "r²SCAN force constants in VASP, 2 runs (63 atoms): 2,636 to 3,024 s each on 16 vCPUs (AMD EPYC, Intel Xeon).", "the change in the force constants, and the supercell's stability, 4 runs: 1 to 2 s each on 4 vCPUs (AMD EPYC, Intel Xeon).", "r²SCAN relaxation in VASP (175 atoms): 1,304 s on 32 vCPUs (AMD EPYC).", "r²SCAN force constants in VASP, 4 runs (175 atoms): 2,184 to 3,930 s each on 32 vCPUs (AMD EPYC, Intel Xeon).", "the T-matrix, and the Boltzmann equation in phono3py, 3 runs: 170 to 227 s each on 16 vCPUs (AMD EPYC, Intel Xeon).", "the scattering's phase shifts, for any resonances, 3 runs: 68 to 79 s each on 16 vCPUs (AMD EPYC, Intel Xeon).", "HSE06 relaxation in VASP (63 atoms): 1,297 s on 16 vCPUs (Intel Xeon).", "HSE06 force constants in VASP, 5 runs (63 atoms): 1,486 to 2,230 s each on 16 vCPUs (AMD EPYC, Intel Xeon).", "PBEsol relaxation in VASP (63 atoms): 161 s on 16 vCPUs (AMD EPYC).", "PBEsol force constants in VASP (63 atoms): 1,330 s on 16 vCPUs (Intel Xeon)."]}